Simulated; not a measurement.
{"formula": "TiSnSe4", "space_group": "C2/m", "property": "band gap", "method": {"name": "HSE06, without phonons or spin–orbit coupling, but for the values that name the coupling", "program": "dft", "known_error": "In our tests HSE06 closed several narrow gaps, of up to 0.3 eV, and an optical one of 0.75 eV. A zero can also be false where the real crystal has a lower symmetry."}, "notes": ["The calculation keeps the crystal's symmetry, so it could miss a gap that needs orbitals or charges to order, or atoms to pair."], "values": {"band_gap_eV": 0.0, "band_gap_with_spin_orbit_eV": 0.0}, "structure": {"cell": {"a": 13.681, "b": 3.685, "c": 6.552, "beta": 117.75}, "sites": [["Ti", "2a", 0, 0, 0], ["Sn", "2d", 0, 0.5, 0.5], ["Se", "4i", 0.1273, 0, 0.443], ["Se", "4i", 0.3755, 0, 0.0309]], "relaxed_in": "r²SCAN+rVV10", "starting_structure": "a calculated one from the Alexandria database"}, "ground_state": {"method": "r²SCAN+rVV10", "program": "dft", "energy_above_hull_meV_per_atom": 66, "band_gap_eV": 0.0, "band_gap_with_spin_orbit_eV": 0.0, "magnetic_order": "none"}, "notes_on_the_results": {"notes": ["The valence and conduction bands overlap, by at least 0.40 eV.", "When HSE06 is made self-consistent with spin–orbit coupling, any gap is still under 0.05 eV."]}, "run_times": {"this_property": ["HSE06 single point with band energies (6 atoms, 108 k-points, bands at 5 k-points): 20 s on 16 vCPUs (AMD EPYC).", "HSE06 single point (6 atoms, 108 k-points): 16 s on 16 vCPUs (AMD EPYC).", "HSE06+SOC single point with band energies (6 atoms, 108 k-points, bands at 1 k-point): 2.5 min on 16 vCPUs (AMD EPYC).", "Together these used 50 vCPU-minutes."]}}